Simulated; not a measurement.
{"formula": "FeTiAsO6", "space_group": "P-31c", "property": "Bader charges", "method": {"name": "r²SCAN+U (U = 2.5 eV on Fe and 1.4 eV on Ti), with Bader's analysis of the density", "program": "our DFT code", "known_error": "In our tests on over 100 crystals, our DFT code's and VASP's mean charges of an element differed by 0.01 e in the median, and by about 0.3 e at most, in perchlorates, where our DFT code's match a calculation with all the electrons."}, "notes": ["A Bader charge is not an oxidation state: in a salt it's usually smaller, and in an alloy it also counts how the atoms share the space.", "Our own script averages the atoms' charges, and gives any maximum of the density on a bond between two like atoms of a non-metal or metalloid to those atoms.", "The remaining notes are on the crystal's structure and ground state.", "In our tests on oxides, the gap in r²SCAN with a U missed measured ones by 0.5 eV on average, and was about as often too wide as too narrow.", "r²SCAN+U can choose the wrong magnetic order, or give one to a crystal that really has none."], "values": {"mean_charges_e": {"Fe": 2.02, "Ti": 2.39, "As": 2.89, "O": -1.22}, "mean_basin_volumes_Å3": {"Fe": 8.0, "Ti": 6.7, "As": 5.8, "O": 11.7}}, "structure": {"cell": {"a": 4.897, "c": 8.7}, "sites": [["Fe", "2b", 0, 0, 0], ["Ti", "2c", "1/3", "2/3", 0.25], ["As", "2d", "2/3", "1/3", 0.25], ["O", "12i", 0.0187, 0.3586, 0.633]], "relaxed_in": "r²SCAN+U (U = 2.5 eV on Fe and 1.4 eV on Ti)", "starting_structure": "a calculated one from the Alexandria database"}, "ground_state": {"method": "r²SCAN+U", "program": "our DFT code", "energy_above_hull_meV_per_atom": 70, "magnetic_order": "antiferromagnetic"}, "run_times": {"this_property": ["Our DFT code, r²SCAN+U single point with Bader charges (18 atoms, 320 k-points, spin-polarised): 23 s on 16 vCPUs (AMD EPYC)."]}}